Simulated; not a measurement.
{"formula": "Sc4Cu2ZnGa", "space_group": "R-3m", "property": "Bader charges", "method": {"name": "r²SCAN, with Bader's analysis of the density", "program": "our DFT code", "known_error": "In our tests on over 100 crystals, our DFT code's and VASP's mean charges of an element differed by 0.01 e in the median, and by about 0.3 e at most, in perchlorates, where our DFT code's match a calculation with all the electrons."}, "notes": ["A Bader charge is not an oxidation state: in a salt it's usually smaller, and in an alloy it also counts how the atoms share the space.", "Our own script averages the atoms' charges, and gives any maximum of the density on a bond between two like atoms of a non-metal or metalloid to those atoms.", "Electrons between the atoms, as in an electride, count as an atom's unless the density has a maximum there."], "values": {"mean_charges_e": {"Sc": 1.48, "Cu": -1.39, "Zn": -1.47, "Ga": -1.68}, "mean_basin_volumes_Å3": {"Sc": 11.9, "Cu": 22.6, "Zn": 23.8, "Ga": 26.3}}, "structure": {"cell": {"a": 4.653, "c": 22.825}, "sites": [["Sc", "6c", 0, 0, 0.1245], ["Sc", "6c", 0, 0, 0.3745], ["Cu", "6c", 0, 0, 0.2518], ["Zn", "3a", 0, 0, 0], ["Ga", "3b", 0, 0, 0.5]], "relaxed_in": "r²SCAN", "starting_structure": "a calculated one from the Alexandria database"}, "ground_state": {"method": "r²SCAN", "program": "our DFT code", "energy_above_hull_meV_per_atom": 10, "magnetic_order": "none"}, "run_times": {"this_property": ["Our DFT code, r²SCAN single point with Bader charges (8 atoms, 784 k-points): 26 s on 4 vCPUs (AMD EPYC)."]}}